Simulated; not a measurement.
{"formula": "Y2NiF8", "space_group": "C2/m", "property": "magnetic ground state among collinear orders", "method": {"name": "r²SCAN+U (U = 2.4 eV on Ni)", "program": "dft", "known_error": "On oxides and halides with a U in our tests, it told rightly whether a magnet has a net moment or is an antiferromagnet in 158 of 184, missed measured ordered moments by 0.3 μB on average, and gave an order to 10 of 11 that really have none. Its competing phases and elements may have used one too. Put on one zero, their energies agreed within 0.13 meV per atom in nine of ten, but about one magnetic run in fifty ended in another state."}, "notes": ["The moments are spins alone, and a site's is that within a sphere whose radius is about 0.4 of its atom's shortest bond.", "In our tests on five chlorides and bromides, the gap in r²SCAN with a U was up to 1.5 eV too narrow. We have tested no fluoride, whose gap may be several eV too narrow."], "caution": "Some of these results are doubtful; see the notes after them.", "structure": {"cell": {"a": 9.441, "b": 7.047, "c": 4.543, "beta": 108.94}, "sites": [["Y", "4i", 0.3243, 0, 0.6192], ["Ni", "2a", 0, 0, 0], ["F", "4i", 0.1325, 0, 0.7566], ["F", "4i", 0.4197, 0, 0.2002], ["F", "8j", 0.1462, 0.1923, 0.2644]], "relaxed_in": "r²SCAN+U (U = 2.4 eV on Ni)", "starting_structure": "a calculated one from the Alexandria database"}, "values": {"magnetic_order": "antiferromagnetic", "kind_of_order_is_decided_in_this_method": false, "net_moment_μB_per_formula_unit": 0.0, "site_moments_μB": {"Ni": [1.74, -1.74]}, "list_of_orders": [{"order": "the ground state's order (spins opposed in none of the Ni–Ni pairs at 4.54 Å and all at 5.89 Å)", "energy_meV_per_magnetic_atom": -0.5}, {"order": "spins opposed in all of the Ni–Ni pairs at 4.54 Å and none at 5.89 Å", "energy_meV_per_magnetic_atom": -0.5}, {"order": "spins opposed in none of the Ni–Ni pairs at 4.54 Å and half at 5.89 Å", "energy_meV_per_magnetic_atom": -0.4}, {"order": "spins opposed in all of the Ni–Ni pairs at 4.54 Å and half at 5.89 Å", "energy_meV_per_magnetic_atom": -0.4}, {"order": "parallel spins", "energy_meV_per_magnetic_atom": 0}]}, "ground_state": {"method": "r²SCAN+U", "program": "dft", "energy_above_hull_meV_per_atom": 49}, "notes_on_the_results": {"notes": ["By their coarse meshes of k-points, the list's energies can be several meV off.", "The lowest orders that were compared lie within 1 meV per magnetic atom of each other, so in this method the crystal would order only below about 10 K, if at all, unless other pairs of spins couple more strongly.", "The magnetic order is undecided, since the lowest states are too close to rank with confidence. One of them has a net moment of 2.0 μB per formula unit, and the values are for another. Spins are parallel out to 4.54 Å, and opposed in all of the Ni–Ni pairs at 5.89 Å and in all at 6.44 Å. The spins form alternating (100) layers, 4.5 Å apart.", "This is the lowest state found from seven collinear starts. The list's distances and energies, per Ni, are from rougher runs with fewer k-points, on the structure relaxed from parallel spins. With the full k-points, and relaxed only where that promised a gain, this state lies 0.5 meV per Ni below parallel spins. Relaxing this order promised next to no gain, so its structure is the one to which the parallel start relaxed. The gap depends on the order: in r²SCAN+U and on the same k-points, another state, with a net moment of 2.0 μB per formula unit, has a gap that is 0.06 eV narrower. The list leaves out further states, from 0.0 up."]}}